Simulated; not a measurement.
{"formula": "C3H3O3F4", "space_group": "C2/c", "property": "effective masses", "method": {"name": "r²SCAN+rVV10 without spin–orbit coupling or phonons, as the bare bands' conductivity masses, averaged over each edge's carriers at 300 K", "program": "The DFT code and BoltzTraP2 26.3.1"}, "notes": ["A carrier's mass is the harmonic mean over directions.", "The distance to the next band is the least at one k-point, among the states within 0.1 eV of the edge.", "Coordinates of k are in the reciprocal axes of the conventional cell.", "The remaining notes are on the crystal's structure and ground state.", "In a crystal of molecules, the gap in r²SCAN+rVV10 was typically 35 to 45% narrower than by G₀W₀ in our tests."], "caution": "Some of these results are doubtful; see the notes after them.", "structure": {"cell": {"a": 21.492, "b": 4.917, "c": 10.657, "beta": 111.86}, "sites": [["C", "8f", 0.0249, 0.2197, 0.325], ["C", "8f", 0.0984, 0.2806, 0.3415], ["C", "8f", 0.1491, 0.2025, 0.4835], ["H", "8f", 0.1774, 0.287, 0.675], ["H", "8f", 0.2086, 0.1177, 0.8589], ["H", "8f", 0.2444, 0.151, 0.1535], ["O", "8f", 0.1405, 0.3399, 0.5779], ["O", "8f", 0.1917, 0.0285, 0.4949], ["O", "8f", 0.2265, 0.2024, 0.7961], ["F", "8f", 0.0052, 0.4092, 0.3929], ["F", "8f", 0.0237, 0.0262, 0.8802], ["F", "8f", 0.1049, 0.4515, 0.8213], ["F", "8f", 0.1127, 0.8612, 0.7469]], "relaxed_in": "r²SCAN+rVV10", "starting_structure": "a measured one from the Crystallography Open Database"}, "values": {"electron_mass_mₑ": 4.8, "electron_masses_by_direction_mₑ": {"at 5° from the normal to the bc plane": 2.4, "at 5° from c": 9.8, "along b": 9.9}, "electron_density_of_states_mass_mₑ": 5.0, "effective_density_of_conduction_states_at_300_K_per_cm3": 2.8e+20, "conduction_bottom_at": "Γ", "distance_to_the_next_conduction_band_eV": 0.0, "hole_mass_mₑ": 5.3, "hole_masses_by_direction_mₑ": {"at 29° from the normal to the ab plane": 2.0, "at 8° from [10−1]": 24, "along b": 41}, "hole_density_of_states_mass_mₑ": 14, "effective_density_of_valence_states_at_300_K_per_cm3": 1.3e+21, "valence_top_at": "near k = (1, 0.17, 0)", "distance_to_the_next_valence_band_eV": 0.0}, "ground_state": {"method": "r²SCAN+rVV10", "program": "dft", "energy_above_hull_meV_per_atom": 175, "magnetic_order": "none"}, "notes_on_the_results": {"notes": ["HSE06 puts the valence top at zone-boundary point k = (1, 0, 0), so the holes' masses may differ from these.", "The remaining notes are on the crystal's structure and ground state.", "Its volume ends 9% smaller and its cell's b ends 6% shorter than in the measured structure from which it began. The calculation leaves out thermal and zero-point expansion."], "on_the_method": {"known_error": "We have no test on crystals of molecules or on bands as narrow as its electrons' and holes', whose masses depend strongly on the functional, and whose real carriers often hop as small polarons."}}, "run_times": {"this_property": ["r²SCAN+rVV10 single point with band energies, 7 runs (52 atoms, 24 k-points): from 11 s (bands at 33 k-points) to 1.7 min (bands at 320 k-points) on 16 vCPUs, summing to 5.0 min.", "BoltzTraP2, band interpolation and Boltzmann transport (52 atoms, 8 bands, 641 irreducible k-points): 14 s on 4 vCPUs (Intel Xeon).", "Together these used 80 vCPU-minutes."]}}